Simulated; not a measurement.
{"formula": "Pd3Ag8", "space_group": "C2/m", "property": "electric field gradients and quadrupole couplings", "method": {"name": "r²SCAN", "program": "dft", "known_error": "In our tests on 74 crystals, 83 quadrupole couplings of various elements lay typically 10% from the measured ones, and within 25% four times in five, though small ones can be far off."}, "caution": "Some of these results are doubtful; see the notes after them.", "structure": {"cell": {"a": 9.022, "b": 4.05, "c": 10.316, "beta": 105.3}, "sites": [["Pd", "2a", 0, 0, 0], ["Pd", "4i", 0.0911, 0, 0.6352], ["Ag", "4i", 0.1808, 0, 0.2732], ["Ag", "4i", 0.273, 0, 0.9087], ["Ag", "4i", 0.3649, 0, 0.5446], ["Ag", "4i", 0.4537, 0, 0.1823]], "relaxed_in": "r²SCAN", "starting_structure": "a calculated one from the Alexandria database"}, "values": {"sites": null}, "ground_state": {"method": "r²SCAN", "program": "dft", "energy_above_hull_meV_per_atom": 0, "magnetic_order": "none"}, "notes_on_the_results": {"notes": ["The gradients are for atoms at rest. Vzz is the tensor's principal value of largest size, in 10²¹ V/m², and η its asymmetry. C_Q is the size of eQVzz/h, for ¹⁰⁵Pd, which has spin 5/2 and Q = +660 mb (Stone, IAEA, INDC(NDS)-0833, 2021). A site's number counts its element's sites in the structure's order. None is given as a value, since a gradient at Pd didn't settle.", "The gradient at Pd1 didn't settle, since its Vzz of about +0.46 changes by 0.14 on a coarser mesh of k-points.", "At Pd2, Vzz = −0.64 along its bonds to Ag and Pd and η = 0.39, so ¹⁰⁵Pd has C_Q = 10.2 MHz and its highest NQR line at 2.98 MHz. A coarser mesh of k-points changes it by 16%.", "By Löwdin's projections, Pd2's d orbitals hold 9.58 electrons, and dxy + dx²−y² − (dxz + dyz)/2 − dz² is +0.01, with z along the axis of Vzz. These counts move charge from anions to cations, so they compare only between sites with like neighbours, and to about 0.03 electron. A positive imbalance makes Vzz more positive, but uneven p orbitals, which aren't counted, often outweigh it.", "Vzz at other sites: Ag1 −1.54, Ag2 −1.81, Ag3 +1.17, Ag4 +3.01.", "At another element's site that isn't called unsure, a coarser mesh of k-points may change the gradient by up to a quarter, or by 0.04 × 10²¹ V/m² where it is small."]}, "run_times": {"this_property": ["r²SCAN single point with electric field gradients, 2 runs (11 atoms): 12 s (540 k-points) and 26 s (1,080 k-points) on 16 vCPUs (AMD EPYC).", "r²SCAN single point (11 atoms, 540 k-points): 21 s on 16 vCPUs (AMD EPYC).", "Together these used 16 vCPU-minutes."]}}